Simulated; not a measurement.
{"property": "hyperfine couplings of a paramagnetic defect, as ESR and ENDOR would see them", "host": "wurtzite GaN", "formula": "GaN", "defect": "In on a site of Ga next to Li on a site of Ga", "symbol": "In_Ga–Li_Ga", "charge": -1, "spin_S": "1/2", "method": "Every coupling is calculated by DFT, and not measured, in the plane-wave PAW program VASP 6.6.1 (a patched build), with the tensors as in Szász, Hornos, Marsman and Gali (Phys. Rev. B 88, 075202). Each is under its method's name: the screened hybrid HSE06; DD-PBE0, an unscreened hybrid with a share of 1/ε∞ = 0.184 of exact exchange (with ε∞ from r²SCAN in our DFT code); the meta-GGA r²SCAN; or the GGA PBEsol. With less exact exchange a trapped carrier tends to spread further. The cell has 156 sites, on r²SCAN's lattice from our DFT code, with the Γ point alone, a cutoff of 435 eV and the PAW files Ga_d_GW, In_d, Li_sv_GW and N. The starting structure and the spin came from an earlier search over sites, shapes and spins, in r²SCAN and HSE06 in our DFT code. HSE06 relaxed it at that spin, aiming at forces under 0.05 eV/Å. Each method was then made self-consistent at that one structure and spin, from HSE06's orbitals. To show the one k-point's error, which is probably smaller in the hybrids, PBEsol was also run on a 2×2×2 Monkhorst–Pack mesh. The contact term includes VASP's perturbative term for the core's polarisation at N, which VASP finds with a GGA's potential in every method. It leaves out the frozen core's polarisation at Ga and In. The calculation is scalar-relativistic, with no spin–orbit coupling, and so has no g shift and no orbital term. It has no vibrations either. Nuclear spins, moments and abundances are from EasySpin's table, after Stone (IAEA INDC(NDS)-0658 and 0650).", "lab_check": "For nuclei other than transition-metal guests' own, the method passed its check against 73 measured couplings of 45 centres: HSE06's median error in a coupling's size was 7%, with 65 within 30%. DD-PBE0's was 7%, r²SCAN's 10% and PBEsol's 19%. HSE06's median error in 16 measured quadrupole couplings' sizes was 8%, and 58 of 71 centres had the point group of their source's model. Signs weren't checked, and many of the measured values were read from abstracts or from others' tables. Another 8 measured centres have no finished calculation.", "known_error": "In tests in HSE06 on a few centres, the largest coupling of the atom with the most spin changed by up to 7% in a cell twice as large (5 centres, in SiC, AlN, Si₃N₄ and HfO₂), by up to 3% with a higher cutoff and finer grids (9 centres), and by under 1% when relaxed further (10). In the first two of those tests, weaker couplings changed by up to 11% and 6%. All of those were at the Γ point. For five more centres in smaller cells of InGaZnO₄, In₂O₃ and ZnO, three of them at a mean-value point, the higher cutoff and finer grids changed none by over 4%. In narrower gaps the spin reaches further, and the errors are larger: for Se⁺ in Si, in PBEsol, 512 sites on a mesh changed the nearest Si's coupling by about 20%, and a weaker one by over a factor of two. Each PAW file was tested on a few small radicals or free ions, against all-electron X2C in PySCF in the same functional, with the coupling's operator by our own code. Each isotope below has VASP's error in a for the worst test with s-like spin, and for the worst with pure p or d spin, whose a comes from polarisation alone, where there was such a test. Those errors are percentages of the all-electron HSE06 value, and a positive one lies on the side away from zero. With p or d spin, much of r²SCAN's and PBEsol's difference from HSE06 in a is this error in the core's treatment, so b and the atoms' spins compare the functionals more fairly. The field gradients weren't tested in that way. Quadrupole couplings of B, Zn, Ga, Ge and In may be somewhat off. Searching 61 defects again, with three times the random moves, found a lower state at 7 of their 183 stable charges (4%).", "definitions": "Couplings are for H = S·A·I, with the state's whole spin S, and include the sign of the isotope's magnetic moment. The isotropic part a is the contact term. The axial part b is half of the dipolar principal value of largest size, so an axial tensor has a + 2b along its axis and a − b across it. At g = 2, 28.0 MHz splits a line by 1 mT. Vzz is the electric field gradient's principal value of largest size, and η is |Vxx − Vyy|/|Vzz|. In the methods other than HSE06, b and Vzz are from the principal values whose axes lie nearest to HSE06's. An atom's spin is the net spin, in electrons, of all the space that is nearer to it than to any other atom, so a vacancy's is shared among its neighbours. The parts by angular momentum are those within its PAW sphere, which misses much of a diffuse orbital and can take in some of a neighbour's. Places are in Å from the defect's middle. They and the axes are in the Cartesian frame of the primitive cell below. A small v is a vacancy.", "notes": ["The quadrupole coupling of Li may be somewhat too large. "], "structure_in_HSE06": {"in_words": "One In lies on a 4-fold site of Ga, with 4 N at 2.08 to 2.13 Å. One Li lies on a 4-fold site of Ga, with 4 N at 1.95 to 2.36 Å. Those two atoms are 3.00 Å apart.", "atoms_as_element_x_y_z_spin": ["In -0.80 0.46 -1.18 0.00", "Li 0.80 -0.46 1.18 0.02", "N -0.87 0.50 0.90 0.04", "N 0.76 -2.36 0.68 0.02", "N 2.43 0.52 0.68 0.02", "N 0.90 -0.52 -1.94 0.00", "N -2.53 -0.51 -1.94 0.00", "N -0.82 2.45 -1.94 0.00", "N 0.76 -0.44 3.54 0.77"]}, "spin_on_all_atoms_by_element": {"HSE06": {"Ga": -0.02, "In": 0.0, "Li": 0.02, "N": 1.0}, "DD-PBE0": {"Ga": -0.02, "In": 0.0, "Li": 0.02, "N": 1.0}, "r²SCAN": {"Ga": -0.03, "In": 0.0, "Li": 0.02, "N": 1.01}, "PBEsol": {"Ga": 0.0, "In": 0.01, "Li": 0.02, "N": 0.98}, "PBEsol on the mesh": {"Ga": 0.0, "In": 0.01, "Li": 0.02, "N": 0.97}}, "isotopes": {"¹¹⁵In": {"I": "9/2", "γ/2π_MHz/T": 9.386, "Q_barn": 0.77, "natural_abundance_percent": 95.71, "tests_on_radicals": {"with s-like spin": {"all_electron_a_in_HSE06_MHz": 3007, "VASP's_error_percent": {"HSE06": -3, "r²SCAN": 0, "PBEsol": 1}}, "with pure p spin": {"all_electron_a_in_HSE06_MHz": -489, "VASP's_error_percent": {"HSE06": -3, "r²SCAN": 2, "PBEsol": -2}}, "VASP's_error_in_b_in_HSE06_percent": 0}}, "⁷Li": {"I": "3/2", "γ/2π_MHz/T": 16.548, "Q_barn": -0.04, "natural_abundance_percent": 92.41, "tests_on_radicals": {"with s-like spin": {"all_electron_a_in_HSE06_MHz": 385, "VASP's_error_percent": {"HSE06": -5, "r²SCAN": -7, "PBEsol": -4}}}}, "¹⁴N": {"I": "1", "γ/2π_MHz/T": 3.078, "Q_barn": 0.02044, "natural_abundance_percent": 99.632, "tests_on_radicals": {"with s-like spin": {"all_electron_a_in_HSE06_MHz": 127, "VASP's_error_percent": {"HSE06": 2, "r²SCAN": 13, "PBEsol": 5}}, "with pure p spin": {"all_electron_a_in_HSE06_MHz": 26.2, "VASP's_error_percent": {"HSE06": 6, "r²SCAN": 67, "PBEsol": 22}}, "VASP's_error_in_b_in_HSE06_percent": 3}}, "⁶⁹Ga": {"I": "3/2", "γ/2π_MHz/T": 10.248, "Q_barn": 0.171, "natural_abundance_percent": 60.108, "tests_on_radicals": {"with s-like spin": {"all_electron_a_in_HSE06_MHz": 1783, "VASP's_error_percent": {"HSE06": -1, "r²SCAN": -3, "PBEsol": 0}}, "with pure p spin": {"all_electron_a_in_HSE06_MHz": -310, "VASP's_error_percent": {"HSE06": 22, "r²SCAN": 31, "PBEsol": 5}}, "VASP's_error_in_b_in_HSE06_percent": -2}}}, "about_the_shells": "No symmetry was imposed on the runs. The approximate point group has those of the crystal's operations that keep the nearby atoms within 0.07 Å (0.2 Å in a flexible network, if its bonds match), and the main spins and their couplings within 15%, in HSE06 or on a mesh if one was run. Spins and tensors are averaged over it, since the supercell and its k-point often have less symmetry than the defect. Where they split like nuclei by more than that, the group found is too low. A shell is the nuclei of one element that lie about as far from the defect's middle and whose principal values match within about 5% of the largest, by symmetry or by chance. Its values are their mean, and its place, neighbours and axis are those of one of them. Only the defect's own atoms, those with the most spin and the most strongly coupled are given, and none that lies nearly as close to the defect's image in the next cell. The values are for one frozen structure, whose spin can be gathered on fewer atoms than ESR finds. A real centre that hops or tunnels between like distortions shows their average, and one on another of the host's sites may differ.", "approximate_point_group": "Cs", "shells": [{"nucleus": "¹¹⁵In", "count": 1, "role": "the defect's own", "place_Å": "-0.80 0.46 -1.18", "from_the_nearest_atom_with_the_most_spin_Å": 5.05, "neighbours": "4 N at 2.08 to 2.13 Å", "spin_on_each_atom": {"HSE06": 0.002, "DD-PBE0": 0.002, "r²SCAN": 0.003, "PBEsol": 0.005, "PBEsol on the mesh": 0.005}, "spin_in_its_sphere_in_HSE06": {"p": 0.002, "d": 0.001}, "isotropic_a_MHz": {"HSE06": -9.86, "DD-PBE0": -12.0, "r²SCAN": -19.7, "PBEsol": -18.6, "PBEsol on the mesh": -16.4}, "axial_b_MHz": {"HSE06": 3.04, "DD-PBE0": 3.79, "r²SCAN": 4.52, "PBEsol": 6.65, "PBEsol on the mesh": 6.56}, "principal_values_in_HSE06_MHz": [-13.0, -12.8, -3.78], "axis_of_b_in_HSE06": "-0.20 0.11 0.97", "quadrupole_coupling_eQVzz/h_MHz": {"HSE06": -115, "DD-PBE0": -110, "r²SCAN": -101, "PBEsol": -94.9, "PBEsol on the mesh": -92.8}, "η_in_HSE06": 0.52}, {"nucleus": "⁷Li", "count": 1, "role": "the defect's own", "place_Å": "0.80 -0.46 1.18", "from_the_nearest_atom_with_the_most_spin_Å": 2.36, "neighbours": "4 N at 1.95 to 2.36 Å", "spin_on_each_atom": {"HSE06": 0.02, "DD-PBE0": 0.019, "r²SCAN": 0.016, "PBEsol": 0.016, "PBEsol on the mesh": 0.018}, "spin_in_its_sphere_in_HSE06": {"s": -0.001, "p": 0.002}, "isotropic_a_MHz": {"HSE06": -6.91, "DD-PBE0": -7.07, "PBEsol": -2.58, "PBEsol on the mesh": -2.82}, "axial_b_MHz": {"HSE06": 2.73, "DD-PBE0": 2.55, "r²SCAN": 2.31, "PBEsol": 1.62, "PBEsol on the mesh": 1.71}, "principal_values_in_HSE06_MHz": [-9.85, -9.43, -1.45], "axis_of_b_in_HSE06": "0.00 0.00 1.00", "quadrupole_coupling_eQVzz/h_MHz": {"HSE06": -0.38, "DD-PBE0": -0.37, "r²SCAN": -0.38, "PBEsol": -0.31, "PBEsol on the mesh": -0.31}, "η_in_HSE06": 0.02}, {"nucleus": "¹⁴N", "count": 1, "role": "the one with the most spin in HSE06", "place_Å": "0.76 -0.44 3.54", "neighbours": "3 Ga at 1.94 Å and 1 Li at 2.36 Å", "spin_on_each_atom": {"HSE06": 0.773, "DD-PBE0": 0.732, "r²SCAN": 0.686, "PBEsol": 0.515, "PBEsol on the mesh": 0.542}, "spin_in_its_sphere_in_HSE06": {"s": 0.02, "p": 0.511}, "isotropic_a_MHz": {"HSE06": 29.7, "DD-PBE0": 26.5, "r²SCAN": 49.0, "PBEsol": 17.1, "PBEsol on the mesh": 18.1}, "core's_part_of_a_in_HSE06_MHz": -36.6, "axial_b_MHz": {"HSE06": 36.1, "DD-PBE0": 34.5, "r²SCAN": 32.8, "PBEsol": 23.9, "PBEsol on the mesh": 25.2}, "principal_values_in_HSE06_MHz": [102, -6.38, -6.38], "axis_of_b_in_HSE06": "0.03 -0.02 1.00", "quadrupole_coupling_eQVzz/h_MHz": {"HSE06": 4.2, "DD-PBE0": 3.87, "r²SCAN": 3.4, "PBEsol": 1.88, "PBEsol on the mesh": 2.12}, "η_in_HSE06": 0.01}, {"nucleus": "⁶⁹Ga", "count": 2, "place_Å": "2.40 0.51 3.92", "from_the_nearest_atom_with_the_most_spin_Å": 1.94, "neighbours": "4 N at 1.93 to 1.96 Å", "spin_on_each_atom": {"HSE06": -0.005, "DD-PBE0": -0.005, "r²SCAN": -0.006, "PBEsol": -0.001, "PBEsol on the mesh": -0.001}, "spin_in_its_sphere_in_HSE06": {"s": -0.005, "p": -0.01, "d": 0.008}, "isotropic_a_MHz": {"HSE06": -92.8, "DD-PBE0": -87.6, "r²SCAN": -90.7, "PBEsol": -65.1, "PBEsol on the mesh": -66.2}, "axial_b_MHz": {"HSE06": -0.57, "DD-PBE0": -0.76, "r²SCAN": -0.55, "PBEsol": -1.3, "PBEsol on the mesh": -1.35}, "principal_values_in_HSE06_MHz": [-93.9, -92.4, -92.0], "axis_of_b_in_HSE06": "-0.61 0.80 0.02", "quadrupole_coupling_eQVzz/h_MHz": {"HSE06": 15.5, "DD-PBE0": 15.2, "r²SCAN": 14.6, "PBEsol": 13.6, "PBEsol on the mesh": 13.8}, "η_in_HSE06": 0.32}, {"nucleus": "⁶⁹Ga", "count": 1, "place_Å": "-0.89 0.51 3.91", "from_the_nearest_atom_with_the_most_spin_Å": 1.94, "neighbours": "4 N at 1.93 to 1.97 Å", "spin_on_each_atom": {"HSE06": -0.007, "DD-PBE0": -0.007, "r²SCAN": -0.008, "PBEsol": -0.004, "PBEsol on the mesh": -0.004}, "spin_in_its_sphere_in_HSE06": {"s": -0.005, "p": -0.011, "d": 0.007}, "isotropic_a_MHz": {"HSE06": -91.6, "DD-PBE0": -86.3, "r²SCAN": -88.2, "PBEsol": -66.1, "PBEsol on the mesh": -67.1}, "axial_b_MHz": {"HSE06": -0.39, "DD-PBE0": -0.35, "r²SCAN": -1.01, "PBEsol": -0.71, "PBEsol on the mesh": -0.61}, "principal_values_in_HSE06_MHz": [-92.4, -91.6, -90.8], "quadrupole_coupling_eQVzz/h_MHz": {"HSE06": 15.7, "DD-PBE0": 15.5, "r²SCAN": 15.2, "PBEsol": 14.5, "PBEsol on the mesh": 14.6}, "η_in_HSE06": 0.37}, {"nucleus": "¹⁴N", "count": 1, "place_Å": "-0.87 0.50 0.90", "from_the_nearest_atom_with_the_most_spin_Å": 3.24, "neighbours": "2 Ga at 1.88 Å, 1 Li at 1.95 Å and 1 In at 2.08 Å", "spin_on_each_atom": {"HSE06": 0.045, "DD-PBE0": 0.055, "r²SCAN": 0.068, "PBEsol": 0.089, "PBEsol on the mesh": 0.095}, "spin_in_its_sphere_in_HSE06": {"s": 0.002, "p": 0.032}, "isotropic_a_MHz": {"HSE06": 4.94, "DD-PBE0": 5.07, "r²SCAN": 7.26, "PBEsol": 5.35, "PBEsol on the mesh": 5.68}, "core's_part_of_a_in_HSE06_MHz": -2.3, "axial_b_MHz": {"HSE06": 2.4, "DD-PBE0": 2.9, "r²SCAN": 3.5, "PBEsol": 4.29, "PBEsol on the mesh": 4.54}, "principal_values_in_HSE06_MHz": [9.75, 2.54, 2.53], "axis_of_b_in_HSE06": "0.58 -0.33 0.75", "quadrupole_coupling_eQVzz/h_MHz": {"HSE06": -1.74, "DD-PBE0": -1.71, "r²SCAN": -1.65, "PBEsol": -1.63, "PBEsol on the mesh": -1.57}, "η_in_HSE06": 0.24}, {"nucleus": "¹⁴N", "count": 2, "place_Å": "0.76 -2.28 5.88", "from_the_nearest_atom_with_the_most_spin_Å": 2.98, "neighbours": "4 Ga at 1.95 to 1.96 Å", "spin_on_each_atom": {"HSE06": 0.044, "DD-PBE0": 0.046, "r²SCAN": 0.049, "PBEsol": 0.049, "PBEsol on the mesh": 0.049}, "spin_in_its_sphere_in_HSE06": {"s": 0.002, "p": 0.033}, "isotropic_a_MHz": {"HSE06": 4.14, "DD-PBE0": 3.67, "r²SCAN": 4.66, "PBEsol": 2.81, "PBEsol on the mesh": 3.31}, "core's_part_of_a_in_HSE06_MHz": -2.42, "axial_b_MHz": {"HSE06": 2.52, "DD-PBE0": 2.64, "r²SCAN": 2.77, "PBEsol": 2.64, "PBEsol on the mesh": 2.56}, "principal_values_in_HSE06_MHz": [9.18, 1.63, 1.59], "axis_of_b_in_HSE06": "0.01 -0.48 0.88", "quadrupole_coupling_eQVzz/h_MHz": {"HSE06": 0.22, "DD-PBE0": 0.23, "r²SCAN": 0.23, "PBEsol": 0.22, "PBEsol on the mesh": 0.2}, "η_in_HSE06": 0.42}, {"nucleus": "⁶⁹Ga", "count": 2, "place_Å": "-0.83 2.32 1.37", "from_the_nearest_atom_with_the_most_spin_Å": 3.85, "neighbours": "4 N at 1.88 to 1.97 Å", "spin_on_each_atom": {"HSE06": -0.001, "DD-PBE0": -0.001, "r²SCAN": -0.001, "PBEsol": 0.0, "PBEsol on the mesh": 0.0}, "spin_in_its_sphere_in_HSE06": {"p": -0.001, "d": 0.001}, "isotropic_a_MHz": {"HSE06": -8.7, "DD-PBE0": -10.3, "r²SCAN": -14.9, "PBEsol": -16.6, "PBEsol on the mesh": -15.9}, "axial_b_MHz": {"HSE06": 0.32, "DD-PBE0": 0.32, "r²SCAN": 0.38, "PBEsol": 0.44, "PBEsol on the mesh": 0.44}, "principal_values_in_HSE06_MHz": [-9.13, -8.9, -8.06], "axis_of_b_in_HSE06": "-0.46 0.66 -0.59", "quadrupole_coupling_eQVzz/h_MHz": {"HSE06": -20.2, "DD-PBE0": -19.9, "r²SCAN": -19.3, "PBEsol": -18.7, "PBEsol on the mesh": -18.6}, "η_in_HSE06": 0.06}], "agreement_between_methods": {"about": "Each is against HSE06. The overlap is 1 − Σ|s − s′|/Σ(|s| + |s′|) over all atoms, and is 1 where their spins are the same. The counts and the mean are over the shells above that have a principal value of 5 MHz or more in HSE06, and the mean is of the changes' sizes, in the principal value whose axis lies nearest to that of HSE06's largest.", "DD-PBE0": {"overlap_of_the_atoms'_spins": 0.96, "shells_with_the_same_sign_of_a": "8 of 8", "same_strongest_shell": true, "mean_change_in_the_largest_principal_value_percent": 9}, "r²SCAN": {"overlap_of_the_atoms'_spins": 0.91, "shells_with_the_same_sign_of_a": "7 of 7", "same_strongest_shell": true, "mean_change_in_the_largest_principal_value_percent": 33}, "PBEsol": {"overlap_of_the_atoms'_spins": 0.75, "shells_with_the_same_sign_of_a": "8 of 8", "same_strongest_shell": false, "mean_change_in_the_largest_principal_value_percent": 48}}, "host_crystal": {"space_group": "P6_3mc", "primitive_cell_Å": ["3.1839 0.0000 0.0000", "-1.5920 2.7574 0.0000", "0.0000 0.0000 5.1846"], "supercell_matrix": [[3, -1, 1], [-2, -3, 2], [1, -2, -2]], "nearest_image_Å": 12.6}, "run_times": ["a rough start in PBEsol or PBEsol+U, an HSE06 relaxation, and the couplings in HSE06 and then in the three other methods, and in PBEsol on a mesh, in VASP (156 atoms): 5,808 s on 32 vCPUs (AMD EPYC)."]}